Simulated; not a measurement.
{"formula": "Li2ZnSnSe4", "space_group": "Pc", "property": "electronic permittivity and Born charges", "method": {"name": "HSE06 perturbation theory, with the ions held, on the structure from r²SCAN", "program": "dft", "known_error": "In our tests of HSE06 on 19 crystals without moments, the electronic permittivity was typically 2% from the measured one, and at worst 35% too low."}, "notes": ["Those differ slightly, which adds to the error of any difference between the runs, and can by itself fail a check.", "The indices and the reflectance, at normal incidence, hold well below the gap and above the vibrations, and the polarisability is by Clausius and Mossotti's relation. A single permittivity is a mean over directions, and the single index and the reflectance follow from the mean electronic permittivity. The principal indices are listed lowest first, and the birefringence is their spread.", "Tensors have x along a and y in the plane of a and b, and a Born tensor is that of the atom at its site's listed position, with a row for each direction of the field. An element's sites are numbered in the structure's order.", "The structure's stability wasn't tested in HSE06.", "The values leave out spin–orbit coupling.", "The remaining notes are on the crystal's structure and ground state.", "The gap in r²SCAN is typically 20 to 30% too narrow, by our tests."], "caution": "Some of these results are doubtful; see the notes after them.", "structure": {"cell": {"a": 6.732, "b": 7.068, "c": 10.738, "beta": 128.78}, "sites": [["Li", "2a", 0, 0.1598, 0], ["Li", "2a", 0.2534, 0.335, 0.755], ["Zn", "2a", 0.7475, 0.3249, 0.2509], ["Sn", "2a", 0.4995, 0.1729, 0.5028], ["Se", "2a", 0.1166, 0.1822, 0.4982], ["Se", "2a", 0.382, 0.3277, 0.2515], ["Se", "2a", 0.6275, 0.1673, 0.0086], ["Se", "2a", 0.8689, 0.3455, 0.7507]], "relaxed_in": "r²SCAN", "starting_structure": "a measured one from the Crystallography Open Database"}, "values": {"electronic_permittivity": 5.19, "refractive_index": 2.28, "principal_refractive_indices": [2.244, 2.294, 2.299], "birefringence": 0.055, "reflectance_below_the_gap": 0.152, "electronic_polarisability_Å3_per_formula_unit": 27.7, "electronic_permittivity_tensor": [[5.28, 0, 0], [0, 5.26, 0], [0, 0, 5.04]], "born_charges_e": [{"site": "Li1", "mean": 1.05, "tensor": [[1.06, -0.2, 0.07], [0.12, 0.93, -0.12], [-0.06, 0.02, 1.17]]}, {"site": "Li2", "mean": 1.03, "tensor": [[1.05, -0.01, -0.21], [-0.01, 1.01, -0.25], [0.21, 0.1, 1.03]]}, {"site": "Zn", "mean": 2.08, "tensor": [[2.13, -0.21, 0.42], [0.11, 2.17, 0.49], [-0.48, -0.26, 1.93]]}, {"site": "Sn", "mean": 2.84, "tensor": [[3.01, 0.17, -0.37], [-0.14, 2.78, 0.43], [0.39, -0.22, 2.72]]}, {"site": "Se1", "mean": -1.73, "tensor": [[-2.1, 0.09, -0.23], [0.1, -1.42, 0.04], [-0.29, 0.2, -1.67]]}, {"site": "Se2", "mean": -1.74, "tensor": [[-2.03, -0.07, 0.33], [-0.1, -1.38, 0.01], [0.29, 0.27, -1.81]]}, {"site": "Se3", "mean": -1.74, "tensor": [[-1.56, 0.04, 0.09], [-0.1, -2.07, -0.2], [0.09, -0.31, -1.6]]}, {"site": "Se4", "mean": -1.79, "tensor": [[-1.57, 0.06, -0.11], [0.04, -2.02, -0.21], [-0.15, -0.33, -1.77]]}]}, "ground_state": {"method": "r²SCAN", "program": "dft", "energy_above_hull_meV_per_atom": 0, "magnetic_order": "none"}, "notes_on_the_results": {"notes": ["The field's k-mesh was a little too coarse. So HSE06's response is corrected by two thirds of the change that r²SCAN shows from that mesh to a converged one, since HSE06's electronic permittivity changed by about that share in our tests. Uncorrected, the mean electronic permittivity is 5.04."]}, "run_times": {"this_property": ["HSE06 single point (16 atoms, 12 k-points): 17 s on 16 vCPUs (AMD EPYC).", "HSE06 DFPT permittivity and Born charges with their ground state (16 atoms, 12 k-points): 17 min on 16 vCPUs (AMD EPYC).", "r²SCAN DFPT permittivity and Born charges with their ground state (16 atoms, 12 k-points): 76 s on 16 vCPUs (AMD EPYC).", "r²SCAN DFPT permittivity and Born charges with their ground state (16 atoms, 36 k-points, further k-points of its own for the field's response): 67 s on 16 vCPUs (AMD EPYC).", "Together these used 5.3 vCPU-hours."]}}